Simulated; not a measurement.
{"title": "Diffusion of Cr through Pd₂Si, by Pd vacancies", "series": ["Cr in silicides, on a metal's site", "Guests in Pd₂Si, on the Pd site"], "method": "Plane-wave PAW DFT in our DFT code, in a neutral periodic cell of the ideal crystal, of fixed size, at 0 K, with no zero-point energy or spin–orbit coupling. The learned potential PET-OMat-S 1.0 proposed starting structures, and gives none of the values. r²SCAN relaxed them with quicker settings: a 2×2×2 k-mesh, a smearing of 0.2 eV, coarser grids, larger cores for a host's late metals, and plane waves that fade out around 390 eV. r²SCAN's energies are single points at those structures, on a 6×6×5 mesh (interpolated from a coarser one) with that cutoff at 510 eV and a search for lower electronic and magnetic states, and are extrapolated from a smearing of 0.1 eV to none. PBEsol, RPBE and optB86b-vdW gave single points on the coarse mesh, with spin only where r²SCAN has moments and with those structures stretched to each one's own lattice, and take r²SCAN's correction for the mesh.", "search": "The potential found 20 forms and tried 104 paths between them. r²SCAN then made 17 relaxations, screened the saddles that could matter by single points, and made 13 climbing-image elastic bands, from bent starts. No saddle's vibrations were calculated. The search allows one vacancy, within 5.1 Å of the guest, and at most one host atom on a wrong site, so it leaves out clusters of vacancies. This is diffusion through the perfect lattice, while in a real film grain boundaries are often much faster.", "definitions": "The migration barrier is the highest saddle of the lowest path found on which the guest can travel without end, over the defect's lowest form. The pair has to travel as a whole, so the vacancy must also get round the guest, or leave it and come back. A binding energy is positive where the two attract. The activation energies are the highest saddle over the lone guest on its site, with and without the cost of making the vacancy, and hold at low temperature while few guests are paired. But where a vacancy costs less than the binding energy, most guests on these sites are paired in equilibrium, so the one with equilibrium vacancies counts from the pair, and equals the migration barrier. Clusters aren't allowed for. A guest that prefers another sort of site has to pay that difference too. A removed host atom goes to a reservoir at either of two limits. Each is where the host meets that pure element (face-centred cubic Pd; diamond-cubic Si) or, if that comes first, where the other element's vacancies cost nothing. Each method has its own limits, which are named as in r²SCAN. These are outer bounds, which ignore antisites, the host's other compounds and any that the guest would form. A relaxation volume is by how much the defect would swell the crystal at a fixed shape (which the bulk modulus also assumes), and directions are on the conventional cell's three axes.", "known_errors": "Against measurements, the main method's activation energies with equilibrium vacancies, taken at a pure element's chemical potential or midway between the two and not at these records' narrower limits, were 51% off on average (2.25 eV, and at worst 101% too high, for Mo in MoSi₂) for 10 cases in TiC, ZrC, NbC, NiAl, MoSi₂, TiSi₂, CoSi₂ and TiN, and 9 were too high. That misses our mark for the values. The other functionals erred alike. The cell's size and the search's limits explain a part. The rest, which wasn't tested, is probably that real samples are off stoichiometry, and diffuse by clusters of defects or along boundaries. So diffusion in a real film may be many decades faster. The barrier wasn't checked apart from the other terms. In tests, a final mesh 1.6 times as dense moved 9 barriers by 0.01 eV on average (0.4% of their size, and 0.03 eV at most), and 21 vacancies' formation energies by 0.03 eV on average (1.4% of their size, and 0.13 eV at most). Cells of twice the size moved 14 barriers by 0.09 eV on average (3.0% of their size, and 0.39 eV at most), and 12 vacancies' formation energies by 0.07 eV on average (2.3% of their size, and 0.29 eV at most). VASP in our DFT code's place moved 7 barriers by 0.01 eV on average (0.3% of their size, and 0.02 eV at most), and 4 vacancies' formation energies by 0.01 eV on average (0.3% of their size, and 0.02 eV at most). The search can miss a lower path or form. Of 53 routes that a test searched again, twice as hard and with other potentials, 4 ended with a saddle or a resting form over 0.1 eV lower, and 2 with one that much higher, by up to 23% of the barrier. Binding energies are less sure in proportion. The denser mesh moved 7 of them by 0.03 eV on average (9% of their size, and 0.06 eV at most), and the larger cells moved 10 by 0.04 eV (10%, and 0.14 eV at most).", "host": {"name": "Pd₂Si", "structure": "Fe₂P type", "space_group": "P-62m (189)", "r²SCAN lattice constants, Å": [6.468, 6.468, 3.505], "r²SCAN bulk modulus, GPa": 194, "supercell": "108 sites, at least 11.2 Å from their images", "formation energy, eV per atom": {"r²SCAN": -0.69, "PBEsol": -0.76, "RPBE": -0.66, "optB86b-vdW": -0.67}, "r²SCAN mean Bader charges, e": {"Pd": -0.38, "Si": 0.77}, "r²SCAN chemical potentials, in eV from the pure elements'": {"Pd-rich": {"Pd": 0.0, "Si": -2.08}, "Si-rich": {"Pd": -1.04, "Si": 0.0}}}, "values": {"migration barrier, eV": {"r²SCAN": 1.06, "PBEsol": 1.31, "RPBE": 0.93, "optB86b-vdW": 1.2}, "vacancy's formation energy, eV": {"against pure Pd": {"r²SCAN": 1.57, "PBEsol": 1.71, "RPBE": 1.44, "optB86b-vdW": 1.64}, "Pd-rich": {"r²SCAN": 1.57, "PBEsol": 1.71, "RPBE": 1.44, "optB86b-vdW": 1.64}, "Si-rich": {"r²SCAN": 0.54, "PBEsol": 0.57, "RPBE": 0.45}}, "activation energy with equilibrium vacancies, eV": {"Pd-rich": {"r²SCAN": 2.62, "PBEsol": 2.97, "RPBE": 2.37, "optB86b-vdW": 2.75}, "Si-rich": {"r²SCAN": 1.59, "PBEsol": 1.82, "RPBE": 1.37, "optB86b-vdW": 1.74}}, "binding energy of the lowest pair, eV": {"r²SCAN": 0.01, "PBEsol": 0.06, "RPBE": 0.01, "optB86b-vdW": 0.09}, "activation energy at a fixed concentration of vacancies, eV": {"r²SCAN": 1.05, "PBEsol": 1.25, "RPBE": 0.92, "optB86b-vdW": 1.11}, "the path's highest hop that moves the guest": {"in which": "the guest moves 3.42 Å", "its top over the lowest pair, eV": {"r²SCAN": 0.93, "PBEsol": 1.23, "RPBE": 0.87, "optB86b-vdW": 1.15}}, "directions": "That barrier is for travel within the (0 0 1) plane or any equivalent. A vacancy that goes further than 5.1 Å from the guest wasn't tried, and might open more directions at that barrier.", "migration barrier in all three dimensions (an upper bound), eV": {"r²SCAN": 1.28, "PBEsol": 1.55, "RPBE": 1.13, "optB86b-vdW": 1.35}}, "rates": {"about": "Each is log₁₀ of a rate in s⁻¹, as ν exp(−E/kT) with that functional's energy. ν is 2.1 THz, the frequency in a sine-shaped well of the limiting hop's r²SCAN height, length and mass. That leaves out the entropy and the number of equivalent hops, which can add two or more decades, and an error of 0.1 eV is 0.75 decades at 400 °C.", "one pair's passages over the highest saddle": {"100 °C": {"r²SCAN": -2.1, "PBEsol": -5.4, "RPBE": -0.3, "optB86b-vdW": -3.9}, "400 °C": {"r²SCAN": 4.3, "PBEsol": 2.5, "RPBE": 5.3, "optB86b-vdW": 3.3}, "800 °C": {"r²SCAN": 7.3, "PBEsol": 6.2, "RPBE": 7.9, "optB86b-vdW": 6.7}}}, "the lowest form, in r²SCAN": {"form": "The guest is on a site of Pd, 0.04 Å from its centre. Empty site: Pd (4.6 Å from the guest).", "guest's nearest atoms' distances, Å": {"Si": [2.73, 2.74, 2.74, 2.74, 2.75], "Pd": [2.8, 2.81, 2.84, 2.85, 2.86, 2.86, 3.28, 3.31, 3.36, 3.38, 3.46, 3.5]}, "guest's Bader charge, e": 0.93, "guest's Bader volume, Å³": 11.4, "guest's moment, μB": 3.71, "relaxation volume, Å³": -4.8, "atoms around the guest (x y z from it, Å)": "Si -2.73 0.00 0.05; Si 0.66 1.90 1.86; Si 0.66 -1.90 1.86; Si 0.65 -1.91 -1.86; Si 0.66 1.91 -1.86; Pd 2.15 0.00 1.78; Pd 2.15 0.00 -1.80; Pd -1.75 1.47 -1.70; Pd -1.75 -1.46 -1.70; Pd -1.77 -1.47 1.70; Pd -1.77 1.47 1.70; Pd 2.48 2.14 -0.01; Pd 2.51 -2.16 -0.01; Pd -0.52 -3.32 -0.02; Pd -0.53 3.34 -0.02; Pd -0.08 0.01 3.46; Pd -0.06 0.00 -3.49"}, "the highest saddle, in r²SCAN": {"on a hop in which": "an atom of Pd moves 3.34 Å", "that atom's nearest atoms' distances, Å": {"Si": [2.37, 2.38], "Pd": [2.74, 2.75, 2.78, 3.06, 3.07, 3.07, 3.07]}, "guest's nearest atoms' distances, Å": {"Si": [2.63, 2.68, 2.68, 2.76, 2.76], "Pd": [2.79, 2.79, 2.84, 2.84, 2.87, 2.87, 3.11]}, "guest's Bader charge, e": 0.92, "guest's Bader volume, Å³": 11.5, "guest's moment, μB": 3.63, "relaxation volume, Å³": 5.1, "atoms around the guest (x y z from it, Å)": "Si -2.63 0.15 0.00; Si 0.69 1.81 1.85; Si 0.69 1.81 -1.86; Si 0.62 -1.97 -1.83; Si 0.62 -1.97 1.83; Pd 2.16 -0.13 1.76; Pd 2.16 -0.14 -1.76; Pd -1.76 -1.49 1.67; Pd -1.76 -1.49 -1.67; Pd -1.70 1.42 1.82; Pd -1.70 1.42 -1.83; Pd 2.36 2.02 0.00"}, "path": {"about": "Energies here are r²SCAN's with the quicker settings, over form A, which is the lowest with the final ones. These hops can be repeated without end, and each round advances the guest by 3.23 Å along [1 1 0] on average.", "forms": {"A": {"energy, eV": 0.0, "form": "The guest is on a site of Pd, 0.04 Å from its centre. Empty site: Pd (4.6 Å from the guest)."}, "B": {"energy, eV": 0.03, "form": "The guest is on a site of Pd, 0.06 Å from its centre. Empty site: Pd (4.5 Å from the guest)."}, "C": {"energy, eV": 0.05, "form": "The guest is on a site of Pd, 0.11 Å from its centre. Empty site: Pd (3.5 Å from the guest)."}, "D": {"energy, eV": 0.04, "form": "The guest is on a site of Pd, 0.08 Å from its centre. Empty site: Pd (3.4 Å from the guest)."}}, "hops": [{"from": "A", "to": "B", "in which": "an atom of Pd moves 2.62 Å", "top, eV": 1.07}, {"from": "B", "to": "C", "in which": "an atom of Pd moves 3.34 Å", "top, eV": 1.08}, {"from": "C", "to": "D", "in which": "an atom of Pd moves 3.03 Å", "top, eV": 0.99}, {"from": "D", "to": "C", "in which": "the guest moves 3.42 Å", "top, eV": 0.94}, {"from": "C", "to": "B", "in which": "an atom of Pd moves 3.34 Å", "top, eV": 1.08}, {"from": "B", "to": "A", "in which": "an atom of Pd moves 2.62 Å", "top, eV": 1.07}]}, "run_times": ["r²SCAN relaxation of the perfect supercell, in our DFT code (108 atoms): 83 s on 16 vCPUs (AMD EPYC).", "r²SCAN single points at the full cutoff, on the fine mesh with a search for lower electronic states, and on the coarse mesh, in our DFT code, 12 runs (107 to 108 atoms): 27 to 35 s each on one H100.", "single points in PBEsol, RPBE, optB86b-vdW, in our DFT code, 4 runs (107 to 108 atoms): 10 to 180 s each on one H100.", "relaxations of a reference crystal or molecule in each functional, in our DFT code, 8 runs (1 to 9 atoms): 6 to 66 s each on 8 vCPUs (AMD EPYC, AMD EPYC 9755, Intel Xeon).", "a search for forms and paths with the learned potential PET-OMat-S 1.0, which only proposes structures (107 atoms): 1,431 s on 8 vCPUs (AMD EPYC).", "a stretch of the search for the lowest path, which is many r²SCAN relaxations and elastic bands, in our DFT code (107 atoms): 572 s on one H100.", "a search for single sites' forms with the learned potential PET-OMat-S 1.0, which only proposes structures, 2 runs (107 to 108 atoms): 126 to 696 s each on 4 vCPUs (AMD EPYC, Intel Xeon).", "r²SCAN relaxations of one site, in our DFT code, 2 runs (107 to 108 atoms): 528 to 579 s each on 8 vCPUs (AMD EPYC 9755, Intel Xeon)."]}